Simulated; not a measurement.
{"formula": "Sc2Pt2In", "space_group": "P4/mbm", "property": "orbital make-up of the electronic states", "method": {"name": "r²SCAN, with Löwdin's projections of the states", "program": "our DFT code", "known_error": "In our tests on 61 crystals, our DFT code and VASP agreed within 0.05 eV on a centre and 1 point on a share nine times in ten, but another choice of orbitals often changes a share by 10 to 60% of itself, and typically moves a centre by 0.1 eV, or by 0.3 for an early metal's d and 0.7 for a metal's p."}, "notes": ["Our DFT code projects the states on free atoms' orbitals, made orthogonal by Löwdin's method, and our own script averages over energy, so counts and shares are approximate.", "A shell's centre is the mean energy of the middle 80% of its filled states, over all its element's atoms, and its marks are the means around their 10% and 90% points. Its count includes its share of the bonds, so a formally empty shell has one too.", "Energies are from the Fermi level, and states are counted down to −12 eV, or −17 for Sc 3d, In 5s and In 5p. A shell may have gaps between its marks, so its centre is a mean and needn't be a level. Weight in a distant band can pull a mark far out, and the centre too.", "Densities of states are of both spins, and are converged to about 5%, except beside narrow peaks and in dips. Those at the Fermi level are averaged over about 0.1 eV, so beside a steep edge they take in its tail.", "The rest of the states lies in shells that aren't named, such as most elements' outer s, or in no orbital, as between the atoms. Most metals' empty p shells aren't projected on, so their neighbours' counts and shares take in part of that weight.", "The d shell of Sc is wide enough to take in part of the neighbours' states, so its weight in the filled states and at the Fermi level can be too high.", "These states are calculated without spin–orbit coupling, which would split In 5p and Pt 5d."], "values": {"filled_shells": {"Sc 3d": {"electrons_per_atom": 1.8, "centre_eV": -2.62, "lower_mark_eV": -5.2, "upper_mark_eV": -0.2}, "Pt 5d": {"electrons_per_atom": 9.0, "centre_eV": -3.55, "lower_mark_eV": -4.8, "upper_mark_eV": -2.1}, "In 5s": {"electrons_per_atom": 1.2, "centre_eV": -5.87, "lower_mark_eV": -8.0, "upper_mark_eV": -1.7}, "In 5p": {"electrons_per_atom": 2.4, "centre_eV": -2.84, "lower_mark_eV": -6.1, "upper_mark_eV": -0.3}}, "states_at_the_fermi_level_per_eV_per_atom": 0.51, "mean_states_per_eV_per_atom_in_ranges_from_the_fermi_level": {"−1.5 to 0 eV": 0.47, "−0.3 to 0 eV": 0.69, "0 to 0.3 eV": 0.57, "0 to 1.5 eV": 0.48}, "shares_at_the_fermi_level_percent": {"Sc 3d": 46, "In 5p": 22, "Pt 5d": 11, "In 5s": 1, "the rest": 19}, "states_at_the_fermi_level_per_eV_per_atom_of_its_element": {"Sc 3d": 0.58, "Pt 5d": 0.14, "In 5s": 0.033, "In 5p": 0.57}}, "structure": {"cell": {"a": 7.553, "c": 3.336}, "sites": [["Sc", "4g", 0.165, 0.665, 0], ["Pt", "4h", 0.3673, 0.8673, 0.5], ["In", "2b", 0, 0, 0.5]], "relaxed_in": "r²SCAN", "starting_structure": "a calculated one from the Alexandria database"}, "ground_state": {"method": "r²SCAN", "program": "our DFT code", "energy_above_hull_meV_per_atom": 1, "magnetic_order": "none"}, "notes_on_the_results": {"notes": ["Within 1.5 eV of the Fermi level the density of states, per eV and atom and averaged over about 0.1 eV, is highest (0.76) at −0.20 eV. Within 1.5 eV of the Fermi level it is lowest (0.29) at −1.15 eV."]}, "run_times": {"this_property": ["Our DFT code, r²SCAN single point with density of states (10 atoms, 275 k-points, 1,620-point k-mesh for the density of states): 19 s on 16 vCPUs (AMD EPYC)."]}}